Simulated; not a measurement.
{"formula": "Cr2FeC", "space_group": "Pnma", "property": "Bader charges", "method": {"name": "r²SCAN, with Bader's analysis of the density", "program": "our DFT code", "known_error": "In our tests on over 100 crystals, our DFT code's and VASP's mean charges of an element differed by 0.01 e in the median, and by about 0.3 e at most, in perchlorates, where our DFT code's match a calculation with all the electrons."}, "notes": ["A Bader charge is not an oxidation state: in a salt it's usually smaller, and in an alloy it also counts how the atoms share the space.", "Our own script averages the atoms' charges, and gives any maximum of the density on a bond between two like atoms of a non-metal or metalloid to those atoms.", "Electrons between the atoms, as in an electride, count as an atom's unless the density has a maximum there.", "The remaining notes are on the crystal's structure and ground state.", "r²SCAN puts the magnetic metals Cr, Fe and Co too low in energy beside many of their compounds, so one that has been made can seem unstable, most of all where that element is among its competing phases.", "r²SCAN can give a metal moments that are too large, or that the real one lacks, and can choose the wrong order."], "caution": "The crystal's structure or ground state is in some doubt; see the notes after the results.", "structure": {"cell": {"a": 5.205, "b": 6.686, "c": 4.64}, "sites": [["Cr", "8d", 0.1851, 0.0655, 0.1669], ["Fe", "4c", 0.0387, 0.25, 0.6711], ["C", "4c", 0.372, 0.25, 0.4619]], "relaxed_in": "r²SCAN", "starting_structure": "a calculated one, made by putting other elements into a structure from the Materials Project or the Crystallography Open Database and relaxing it with the learned potential PET-OMat"}, "values": {"mean_charges_e": {"Cr": 0.73, "Fe": 0.11, "C": -1.57}, "mean_basin_volumes_Å3": {"Cr": 9.9, "Fe": 11.1, "C": 9.5}}, "ground_state": {"method": "r²SCAN", "program": "our DFT code", "energy_above_hull_meV_per_atom": 131, "magnetic_order": "ferrimagnetic"}, "notes_on_the_results": {"notes": ["The remaining notes are on the crystal's structure and ground state.", "In its magnetic order, a distortion strains the crystal by up to 0.9% and shifts atoms by up to 0.06 Å, which is averaged out in the structure that is given."]}, "run_times": {"this_property": ["Our DFT code, r²SCAN single point with Bader charges (16 atoms, 560 k-points, spin-polarised): 1.7 min on 16 vCPUs (AMD EPYC)."]}}